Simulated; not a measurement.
{"formula": "Li2CdGeCl6", "space_group": "R3", "property": "spin–orbit splittings at the band edges", "method": {"name": "r²SCAN with spin–orbit coupling", "program": "dft", "known_error": "In our tests on 11 semiconductors with no atom heavier than tellurium, r²SCAN's split-off energies were typically 5% under the measured ones (in Carrier and Wei, arXiv:cond-mat/0403409), while its gaps are usually too narrow, and its spin splittings have had only one test against measurement (Sakano et al., arXiv:1205.3005)."}, "notes": ["The bands, and so the gap, were made self-consistent with spin–orbit coupling, with no atom moved.", "Coordinates of k are in the reciprocal axes of the conventional cell.", "The remaining notes are on the crystal's structure and ground state.", "The gap of a halide in r²SCAN is typically 25 to 35% too narrow, by our tests."], "structure": {"cell": {"a": 6.529, "c": 17.929}, "sites": [["Li", "3a", 0, 0, 0], ["Li", "3a", 0, 0, 0.4966], ["Cd", "3a", 0, 0, 0.1943], ["Ge", "3a", 0, 0, 0.6921], ["Cl", "9b", 0.0123, 0.3207, 0.5956], ["Cl", "9b", 0.0143, 0.6494, 0.7629]], "relaxed_in": "r²SCAN", "starting_structure": "a calculated one from the Alexandria database"}, "values": {"r²SCAN_gap_without_the_coupling_eV": 3.48, "r²SCAN_gap_with_the_coupling_eV": 3.47, "valence_top_at": "near k = (0.36, −0.35, 1.17)", "conduction_bottom_at": "near k = (0.5, 0.01, 0.46)", "valence_spin_splitting_meV": 8, "conduction_spin_splitting_meV": 1, "conduction_spin_splitting_coefficient_α_eV_Å": "under 0.05"}, "ground_state": {"method": "r²SCAN", "program": "dft", "energy_above_hull_meV_per_atom": 46, "magnetic_order": "none"}, "notes_on_the_results": {"notes": ["Without the coupling, neither edge is a threefold level that lies clear of the other bands, so no split-off energy is given.", "Spins at the valence edge: the band's two branches lie 7.5 meV apart. The edge lies 0.173 Å⁻¹ from the zone-boundary point k = (0, 0.5, 1), where time reversal makes them meet, and 9.2 meV higher than the band there. That is more than the splitting, so the edge has been moved by something else, and no linear coefficient describes it.", "Spins at the conduction edge: the band's two branches lie within 1 meV of each other. Near the zone-boundary point k = (0.5, 0, 0.5) they have no splitting that is linear in k, or one with a coefficient under 0.05 eV Å. The fit gives about 0.042, which is too small to be resolved here."]}, "run_times": {"this_property": ["r²SCAN+SOC single point with band energies (10 atoms, 50 k-points, with a search for the band edges over many further k-points): 28 s on 16 vCPUs (Intel Xeon)."]}}